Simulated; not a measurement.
{"formula": "MgZn2Te3", "space_group": "Cc", "property": "self-trapping of a carrier as a small polaron", "of": {"carrier": "hole"}, "method": {"name": "r²SCAN+rVV10 supercell at one k-point, searched from several distortions in PBEsol, with the carrier's self-interaction avoided by taking its energy from an orbital of the distorted, neutral cell and its forces from a run with a twentieth of it", "program": "VASP 6.6.1, with our DFT code for the permittivities", "known_error": "In 34 cases in oxides and halides, of which only three were free holes, it agreed with measurement on whether a carrier traps itself."}, "notes": ["A starting distortion around a single atom was calculated for Te, and for no other element.", "Only a few of the crystal's bonds and sites were distorted, so a trap elsewhere isn't ruled out.", "The values leave out spin–orbit coupling.", "The remaining notes are on the crystal's structure and ground state.", "The gap in r²SCAN+rVV10 is typically 20 to 30% too narrow, by our tests.", "With spin–orbit coupling a gap in r²SCAN+rVV10 is usually too narrow, so it needn't be nearer the real one than the gap without."], "values": {"trapping_energy_eV": 0.0}, "structure": {"cell": {"a": 7.594, "b": 13.187, "c": 7.57, "beta": 109.24}, "sites": [["Mg", "4a", 0, 0.0854, 0], ["Zn", "4a", 0.0005, 0.2537, 0.4993], ["Zn", "4a", 0.0011, 0.417, -0.0005], ["Te", "4a", 0.3681, 0.4094, 0.1139], ["Te", "4a", 0.3702, 0.2424, 0.6284], ["Te", "4a", 0.3875, 0.082, 0.1295]], "relaxed_in": "r²SCAN+rVV10", "starting_structure": "a calculated one from the Alexandria database"}, "ground_state": {"method": "r²SCAN+rVV10", "program": "our DFT code", "energy_above_hull_meV_per_atom": 15, "magnetic_order": "none"}, "notes_on_the_results": {"notes": ["The supercell has 48 atoms, and its images lie 11.6 Å apart. In that cell, at one mean-value k-point, away from Γ, VASP relaxed five starting distortions with PBEsol, in which none bound the hole, and then the likeliest of them with r²SCAN+rVV10. In r²SCAN+rVV10, at that k-point, the undistorted cell's highest filled orbital is 84% on Te and 14% on Zn, counting only what lies within spheres about the atoms.", "No self-trapped hole was found. From the likeliest starting structure it spread too far to count as localised in both functionals, even when the forces that it exerts on the atoms were artificially increased. So the trapping energy is given as 0. A large polaron, wider than the cell, isn't ruled out."]}, "run_times": {"this_property": ["Our DFT code, r²SCAN single point, 2 runs (12 atoms): 14 s (3×3×3 k-mesh) and 23 s (5×5×5 k-mesh) on 4 vCPUs.", "Our DFT code, r²SCAN single point with band energies, 2 runs (12 atoms, 3×3×3 k-mesh): 13 s (bands at 5 k-points) and 28 s (bands at 68 k-points) on 4 vCPUs.", "Our DFT code, r²SCAN DFPT Γ-point phonons, permittivity and Born charges with their ground state (12 atoms, 36 k-points, 6×6×6 k-mesh for the density and further k-points of its own for the field's response): 9 s on one H100 GPU."]}}